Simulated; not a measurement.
{"formula": "Ti2Si", "space_group": "Pnma", "property": "magnetic ground state among collinear orders", "method": {"name": "r²SCAN", "program": "dft", "known_error": "On metals with no moment on V to Ni or in an f shell in our tests, it told rightly whether a magnet has a net moment or is an antiferromagnet in 4 of 7, gave moments to 7 of 18 that have no magnetic order, and made weak magnets' moments several times too large. Its competing phases and elements may have used any of our builds. Put on one zero, their energies agreed within 0.13 meV per atom in nine of ten, but about one magnetic run in fifty ended in another state."}, "notes": ["The moments are spins alone, and a site's is that within a sphere whose radius is about 0.4 of its atom's shortest bond.", "A label such as Ti1 counts that element's sites, in the structure's order."], "caution": "Some of these results are doubtful; see the notes after them.", "structure": {"cell": {"a": 5.326, "b": 4.223, "c": 8.122}, "sites": [["Ti", "4c", 0.0982, 0.25, 0.1901], ["Ti", "4c", 0.1569, 0.25, 0.5331], ["Si", "4c", 0.1913, 0.25, 0.8575]], "relaxed_in": "r²SCAN", "starting_structure": "a calculated one from the Open Quantum Materials Database"}, "values": {"magnetic_order": "antiferromagnetic", "kind_of_order_is_decided_in_this_method": false, "net_moment_μB_per_formula_unit": 0.0, "site_moments_μB": {"Ti1": [0.18, -0.18], "Ti2": [0.39, -0.39]}, "list_of_orders": [{"order": "parallel spins (0.4 μB on only half of the Ti)", "energy_meV_per_magnetic_atom": 0}, {"order": "the ground state's order (spins opposed in none of the Ti2–Ti2 pairs at 2.73 Å, 1/3 of the Ti1–Ti2 pairs at 2.80 Å, none of the Ti2–Ti2 pairs at 4.27 Å and all at 4.42 Å)", "energy_meV_per_magnetic_atom": 0.4}, {"order": "spins opposed in none of the Ti2–Ti2 pairs at 2.73 Å, all at 4.27 Å and half at 4.42 Å (0.4 μB on only half of the Ti)", "energy_meV_per_magnetic_atom": 1.9}]}, "ground_state": {"method": "r²SCAN", "program": "dft", "energy_above_hull_meV_per_atom": 74}, "notes_on_the_results": {"notes": ["By their coarse meshes of k-points, the list's energies can be several meV off.", "The crystal lies 74 meV per atom above another structure of this formula, one built by analogy with a form of Hf₂Si, in space group I4/mcm.", "The magnetic order is undecided, since the lowest states are too close to rank with confidence. One of them has a net moment of 0.5 μB per formula unit, and the values are for another. Spins are parallel out to 4.25 Å, and opposed in all of the Ti2–Ti2 pairs at 4.42 Å and in all at 4.68 Å. That leaves out the Ti atoms with smaller moments. The spins form alternating (001) layers, 4.1 Å apart. DFT often gives a metal weak moments that the real one lacks, so this one's may not be real.", "This is the lowest state found from 14 collinear starts. The list's distances and energies, per magnetic atom, are from rougher runs with fewer k-points, on the structure relaxed from parallel spins. With the two compared states relaxed and with the full k-points, this state lies 0.2 meV per magnetic atom below parallel spins. The list leaves out further states, from +5.3 up. The atoms that count as magnetic here are half of the Ti."]}}